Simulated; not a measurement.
{"formula": "AuS2O6F2", "space_group": "P-1", "property": "magnetic ordering temperature, exchange couplings and magnons", "method": {"name": "r²SCAN+rVV10 fit to collinear orders' energies, with a classical Monte Carlo", "program": "The DFT code and UppASD 6.0.2", "known_error": "On insulators in our tests, it came within a quarter of the measured ordering temperature for 8 of 17, and was mostly too high."}, "notes": ["These values belong to the calculated collinear order, which may well not be the real one, and another order would have others.", "The couplings are from the energies of collinear orders, with the relaxed crystal held. 21 runs were made, in cells of up to 44 atoms. The k-meshes have 16 to 36 points.", "The Curie–Weiss temperature is much rougher than an ordering temperature, and can have the wrong sign where couplings compete.", "A coupling's neighbours are the number of such pairs that an atom of its first site has, on average.", "With the same couplings, quantum spins S would have mean-field and Curie–Weiss temperatures (S + 1)/S times as large as these classical ones.", "The values leave out spin–orbit coupling.", "The remaining notes are on the crystal's structure and ground state.", "Without a U, the gap in r²SCAN+rVV10 of a compound with moments on an open d shell can be several times too narrow.", "r²SCAN+rVV10 can choose the wrong magnetic order, or give one to a crystal that really has none."], "caution": "Some of these results are doubtful; see the notes after them.", "values": {"neel_temperature_K": null, "mean_field_temperature_K": null, "curie_weiss_temperature_K": -40, "model_keeps_the_order": null, "magnon_bandwidth_meV": null, "mean_spins_with_what_they_induce_μB": {"Au": 1.0}, "chief_couplings": [{"pair": "Au–Au", "distance_Å": 4.86, "neighbours": 2, "spins": "opposed", "J_meV": -4.95}, {"pair": "Au–Au", "distance_Å": 5.05, "neighbours": 2, "spins": "opposed", "J_meV": -0.06}, {"pair": "Au–Au", "distance_Å": 8.32, "neighbours": 2, "spins": "parallel", "J_meV": -0.1}, {"pair": "Au–Au", "distance_Å": 8.32, "neighbours": 2, "spins": "opposed", "J_meV": -0.09}]}, "structure": {"cell": {"a": 4.863, "b": 5.053, "c": 6.986, "alpha": 91.05, "beta": 96.29, "gamma": 114}, "sites": [["Au", "1a", 0, 0, 0], ["S", "2i", 0.3306, 0.6906, 0.7497], ["O", "2i", 0.0537, 0.6778, 0.8229], ["O", "2i", 0.3677, 0.4255, 0.7577], ["O", "2i", 0.4033, 0.0407, 0.1828], ["F", "2i", 0.2728, 0.7379, 0.5319]], "relaxed_in": "r²SCAN+rVV10", "starting_structure": "a calculated one from the Alexandria database"}, "ground_state": {"method": "r²SCAN+rVV10", "program": "dft", "energy_above_hull_meV_per_atom": 34, "magnetic_order": "antiferromagnetic"}, "notes_on_the_results": {"notes": ["They are fitted to E = −Σ J e·e over pairs of unit vectors, so a positive J favours parallel spins. There are 7 couplings, out to 8.3 Å, which take in those of longer bonds. Of the couplings, 3 are too small to tell from none, and taken as none. The fit misses the energies by 0.06 meV per spin, where those energies span 10 meV per spin.", "All of one atom's couplings add up to: Au +9.99 meV. In such a sum each counts as positive where it favours this order. In the model, parallel spins lie 10 meV per spin above this order, with the structure held.", "Cooled in UppASD, the model ends in another collinear order, 0.09 meV per spin below this order. That gain is 1.7% of the cooled state's energy. In that state the Au–Au pairs at 5.05 Å that are opposed in this order have a mean cosine of +1.00, and the Au–Au pairs at 8.32 Å that are parallel in this order have a mean cosine of −1.00. The gain is under twice what the fit misses its own energies by, so it doesn't show which state is really lower.", "In a classical Monte Carlo (UppASD) the cooled state orders at 8.6 K, against 39 K in mean field. Since that state isn't the collinear order that was calculated, neither of its temperatures is given as a value. In one direction its order has next to no stiffness, since its layers or chains are hardly coupled or since couplings cancel, and a lone layer or chain of such spins never quite orders. So the Monte Carlo's figure is only an estimate: the temperature at which the order spreads across the finite sample that was simulated, or across one of its layers. Whether and where the real crystal orders would depend on its anisotropy and on quantum fluctuations, which are left out.", "The remaining notes are on the crystal's structure and ground state.", "The crystal's relaxation began in space group P-3 with 11 atoms in the primitive cell, and didn't keep that symmetry.", "Against the structure on which the magnetic orders were first compared, the lowest one's relaxation strains the crystal by up to 9.7% and shifts atoms by up to 0.58 Å."]}, "run_times": {"this_property": ["r²SCAN+rVV10 single point, 21 runs (spin-polarised): from 10 s (22 atoms, 36 k-points) to 20 s (44 atoms, 18 k-points) on 16 vCPUs (AMD EPYC), summing to 5.0 min.", "UppASD, classical Heisenberg Monte Carlo temperature scan with the model's ground state (2 spins and 8 couplings per cell, supercells of some thousands of spins): 28 s on 16 vCPUs (AMD EPYC).", "Together these used 88 vCPU-minutes."]}}